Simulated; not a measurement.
{"formula": "CrIr4Ga3", "space_group": "P4/mmm", "property": "orbital make-up of the electronic states", "method": {"name": "r²SCAN, with Löwdin's projections of the states", "program": "our DFT code", "known_error": "In our tests on 61 crystals, our DFT code and VASP agreed within 0.05 eV on a centre and 1 point on a share nine times in ten, but another choice of orbitals often changes a share by 10 to 60% of itself, and typically moves a centre by 0.1 eV, or by 0.3 for an early metal's d and 0.7 for a metal's p."}, "notes": ["Our DFT code projects the states on free atoms' orbitals, made orthogonal by Löwdin's method, and our own script averages over energy, so counts and shares are approximate.", "A shell's centre is the mean energy of the middle 80% of its filled states, over all its element's atoms, and its marks are the means around their 10% and 90% points. Its count includes its share of the bonds, so a formally empty shell has one too.", "Energies are from the Fermi level, and states are counted down to −12 eV, or −17 for Cr 3d, Ga 4s and Ga 4p. A shell may have gaps between its marks, so its centre is a mean and needn't be a level. Weight in a distant band can pull a mark far out, and the centre too.", "Densities of states are of both spins, and are converged to about 5%, except beside narrow peaks and in dips. Those at the Fermi level are averaged over about 0.1 eV, so beside a steep edge they take in its tail.", "The rest of the states lies in shells that aren't named, such as most elements' outer s, or in no orbital, as between the atoms. Most metals' empty p shells aren't projected on, so their neighbours' counts and shares take in part of that weight.", "These states are calculated without spin–orbit coupling, which would split Ir 5d.", "The remaining notes are on the crystal's structure and ground state.", "r²SCAN puts the magnetic metals Cr, Fe and Co too low in energy beside many of their compounds, so one that has been made can seem unstable, most of all where that element is among its competing phases.", "r²SCAN can give a metal moments that are too large, or that the real one lacks, and can choose the wrong order."], "values": {"filled_shells": {"Cr 3d": {"electrons_per_atom": 4.9, "centre_eV": -2.42, "lower_mark_eV": -5.5, "upper_mark_eV": -0.6}, "Ir 5d": {"electrons_per_atom": 8.1, "centre_eV": -3.62, "lower_mark_eV": -6.2, "upper_mark_eV": -1.6}, "Ga 4s": {"electrons_per_atom": 1.0, "centre_eV": -8.61, "lower_mark_eV": -11.1, "upper_mark_eV": -4.2}, "Ga 4p": {"electrons_per_atom": 2.2, "centre_eV": -5.35, "lower_mark_eV": -9.3, "upper_mark_eV": -2.1}}, "states_at_the_fermi_level_per_eV_per_atom": 0.26, "mean_states_per_eV_per_atom_in_ranges_from_the_fermi_level": {"−1.5 to 0 eV": 0.44, "−0.3 to 0 eV": 0.48, "0 to 0.3 eV": 0.47, "0 to 1.5 eV": 0.55}, "shares_at_the_fermi_level_percent": {"Ir 5d": 57, "Cr 3d": 32, "Ga 4p": 6, "Ga 4s": 1, "the rest": 4}, "states_at_the_fermi_level_per_eV_per_atom_of_its_element": {"Cr 3d": 0.67, "Ir 5d": 0.29, "Ga 4s": 0.004, "Ga 4p": 0.043}}, "structure": {"cell": {"a": 4.326, "c": 5.912}, "sites": [["Cr", "1a", 0, 0, 0], ["Ir", "4i", 0, 0.5, 0.2516], ["Ga", "1b", 0, 0, 0.5], ["Ga", "1c", 0.5, 0.5, 0], ["Ga", "1d", 0.5, 0.5, 0.5]], "relaxed_in": "r²SCAN", "starting_structure": "a calculated one from the Alexandria database"}, "ground_state": {"method": "r²SCAN", "program": "our DFT code", "energy_above_hull_meV_per_atom": 8, "magnetic_order": "antiferromagnetic"}, "notes_on_the_results": {"notes": ["Within 1.5 eV of the Fermi level the density of states, per eV and atom and averaged over about 0.1 eV, is highest (0.74) at −1.10 eV. Within 1.5 eV of the Fermi level it is lowest (0.13) at −0.50 eV.", "The remaining notes are on the crystal's structure and ground state.", "The crystal's relaxation began in space group Pmma with 16 atoms in the primitive cell, and ended within 0.03 Å of the higher symmetry of space group P4/mmm."]}, "run_times": {"this_property": ["Our DFT code, r²SCAN single point with density of states (32 atoms, 96 k-points, 720-point k-mesh for the density of states, spin-polarised): 5.1 min on 16 vCPUs (Intel Xeon)."]}}